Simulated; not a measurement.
{"formula": "Hf5O2", "space_group": "C2/c", "property": "orbital make-up of the electronic states", "method": {"name": "r²SCAN, with Löwdin's projections of the states", "program": "our DFT code", "known_error": "In our tests on 61 crystals, our DFT code and VASP agreed within 0.05 eV on a centre and 1 point on a share nine times in ten, but another choice of orbitals often changes a share by 10 to 60% of itself, and typically moves a centre by 0.1 eV, or by 0.3 for an early metal's d and 0.7 for a metal's p."}, "notes": ["Our DFT code projects the states on free atoms' orbitals, made orthogonal by Löwdin's method, and our own script averages over energy, so counts and shares are approximate.", "A shell's centre is the mean energy of the middle 80% of its filled states, over all its element's atoms, and its marks are the means around their 10% and 90% points. Its count includes its share of the bonds, so a formally empty shell has one too.", "What a shell has below the lowest energy that is counted, as in the 2s bands of N, O and F, is left out, so its count can be short.", "Energies are from the Fermi level, and states are counted down to −12 eV. A shell may have gaps between its marks, so its centre is a mean and needn't be a level. Weight in a distant band can pull a mark far out, and the centre too.", "Densities of states are of both spins, and are converged to about 5%, except beside narrow peaks and in dips. Those at the Fermi level are averaged over about 0.1 eV, so beside a steep edge they take in its tail.", "The rest of the states lies in shells that aren't named, such as most elements' outer s, or in no orbital, as between the atoms. Most metals' empty p shells aren't projected on, so their neighbours' counts and shares take in part of that weight.", "These states are calculated without spin–orbit coupling, which would split Hf 5d."], "structure": {"cell": {"a": 14.016, "b": 5.618, "c": 6.007, "beta": 104.7}, "sites": [["Hf", "4e", 0, 0.0914, 0.25], ["Hf", "8f", 0.102, 0.4164, 0.9499], ["Hf", "8f", 0.1993, 0.0847, 0.6543], ["O", "8f", 0.1514, 0.2465, 0.3008]], "relaxed_in": "r²SCAN", "starting_structure": "a calculated one from the Alexandria database"}, "values": {"filled_shells": {"Hf 5d": {"electrons_per_atom": 2.8, "centre_eV": -2.13, "lower_mark_eV": -6.9, "upper_mark_eV": -0.6}, "O 2p": {"electrons_per_atom": 4.8, "centre_eV": -7.56, "lower_mark_eV": -8.4, "upper_mark_eV": -5.7}}, "states_at_the_fermi_level_per_eV_per_atom": 0.26, "mean_states_per_eV_per_atom_in_ranges_from_the_fermi_level": {"−1.5 to 0 eV": 0.62, "−0.3 to 0 eV": 0.28, "0 to 0.3 eV": 0.35, "0 to 1.5 eV": 0.52}, "shares_at_the_fermi_level_percent": {"Hf 5d": 89, "O 2p": 3, "the rest": 9}, "states_at_the_fermi_level_per_eV_per_atom_of_its_element": {"Hf 5d": 0.32, "O 2p": 0.026}}, "ground_state": {"method": "r²SCAN", "program": "our DFT code", "energy_above_hull_meV_per_atom": 24, "magnetic_order": "none"}, "notes_on_the_results": {"notes": ["Within 1.5 eV of the Fermi level the density of states, per eV and atom and averaged over about 0.1 eV, is highest (0.86) at the lower end of that range. Within 1.5 eV of the Fermi level it is lowest (0.26) at −0.05 eV."]}, "run_times": {"this_property": ["Our DFT code, r²SCAN single point with density of states (14 atoms, 294 k-points, 2,028-point k-mesh for the density of states): 2.0 min on 16 vCPUs (AMD EPYC)."]}}